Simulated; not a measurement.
{"title": "Ligand exchange on a hydrogen-ended face, on Si(100)-(2×1), with one H on each dimer atom: Al(OMe)₃ monomer binds at Si–H and loses OMe as MeOH", "sort": "ligand exchange on a hydrogen-ended face", "process": "Steps of this sort occur in a precursor's half-cycle of atomic layer deposition. These molecules and this surface are one of many combinations that were calculated for comparison, and need not be a working process.", "equation": "Si–H* + Al(OMe)₃ → Si–Al(OMe)₂* + MeOH", "notation": "A star marks what is bound to the surface. OMe is methoxo. Al(OMe)₃ arrives as a monomer. Such compounds can form dimers or chains, and the energies leave out what it takes to part those.", "surface": "Si(100)-(2×1), with one H on each dimer atom", "molecules": ["Al(OMe)₃, trimethoxoaluminium", "MeOH, methanol"], "series": [{"series": "on several surfaces: Al(OMe)₃ monomer binds at X–H and loses OMe as MeOH", "what_changes": "the surface", "here": "Si(100)-(2×1), with one H on each dimer atom"}, {"series": "on Si(100)-(2×1), with one H on each dimer atom: M(OMe)₃ binds at Si–H and loses OMe as MeOH", "what_changes": "the central atom M", "here": "Al (monomer)"}, {"series": "on Si(100)-(2×1), with one H on each dimer atom: AlL₃ binds at Si–H and loses L as HL", "what_changes": "the ligand L", "here": "OMe (monomer)"}], "method": {"slab": "The slab was cut from the bulk crystal, with 7 atomic layers and an H-capped back. The lowest 2 layers and their H are held. The cell has r²SCAN+rVV10's own lattice constants. This is the flat monohydride, whereas a wafer that was last cleaned in HF is rougher and richer in H. For this record DFT relaxed all but the 32 held atoms of the slab's 80 (Si₅₆H₂₄), in a periodic cell of 10.87 by 10.87 Å at 90° (1.18 nm²) that is 27.5 Å high. Any DFT that went into making the slab beforehand, as for its lattice constants, was done in our DFT code, another plane-wave PAW code.", "dft": "Plane-wave PAW DFT in VASP 6.6.1, with a cutoff of 500 eV, a 2×2 mesh of k-points shifted from Γ by 0.5 and 0.5 of a step, Gaussian smearing of 0.01 eV and a dipole correction. Each gas is one molecule in a box, at the same cutoff. The PAW datasets are VASP's Al, C_GW_new, H_GW, O_GW_new and Si, whose projectors are applied in real space on slabs. Structures were converged on r²SCAN+rVV10's own forces, to 0.03 eV/Å unless a doubt says otherwise, by our optimiser, in which a learned potential only chooses the next point. Each energy is then a single point from a fresh start, with its total moment held at a whole number. Where a closed shell on a slab had orbitals that polarise easily, or a narrow gap, a start with opposed moments was tried too, and a triplet if that won, if the gap was narrow or, in r²SCAN+rVV10, if one atom had filled and empty levels close together. A molecule with a small gap was tried at other total moments. Other methods began from r²SCAN+rVV10's moments, and on a slab kept an open shell's total. The lowest state is given, and that search can miss a lower one. The values in HSE06-D3(BJ), rev-vdW-DF2 and RPBE are such single points on r²SCAN+rVV10's structures, and not those methods' own minima or saddles. RPBE has no dispersion term, so can put a state that dispersion binds, as it does a large adsorbed molecule, far too high. Short launches in RPBE start each run, seed its spins, and print the charges of r²SCAN+rVV10's orbitals, which they then hold still. Their energies and forces, of which VASP can warn, aren't used.", "search": "Paths were searched with the potential PET-MAD (PET-MAD-S 1.6, learned from r²SCAN without spin), with D3(BJ) added. From 2 choices of reacting atoms it relaxed 224 poses with the bonds half made, tried to climb from 32 of them to saddles, and drove the bonds from 20 other starts, and found 52 paths, repeats included. A second learned potential made 165 further searches for saddles and relaxed 200 poses of the adsorbed gas. 4 of the lowest paths were then tried in DFT. The record gives one that runs downhill from the gas if there is one, and otherwise the lowest, preferring those without side reactions. Each saddle has a negative curvature in DFT, and was followed down on both sides. A lower path, or another reaction altogether, may exist. Any barrier between the gas and the path's start wasn't searched for in DFT.", "clusters": "A value “on a cluster” is the slab's in HSE06-D3(BJ), plus the named method's less HSE06-D3(BJ)'s on C3H19AlO3Si4, which is cut from each structure around the reacting atoms, with H on its 8 cut bonds. A gas is its own cluster. Those runs are PySCF's, all-electron and scalar-relativistic (X2C), with density fitting and no counterpoise correction. The functionals are in x2c-TZVPPall with added diffuse functions, and the VV10 and rVV10 terms are evaluated on densities that were converged without them. CCSD(T) is on restricted Hartree–Fock orbitals in x2c-TZVPPall, with a frozen core, and without the empty natural orbitals that MP2 and HSE06 hardly fill. MP2 adds those orbitals and the step to x2c-QZVPPall with diffuse functions, without extrapolating. Whatever the cluster leaves out, such as most of a molecule's binding by dispersion, stays the hybrid's. As a test of the cut, the change from r²SCAN+rVV10 to HSE06-D3(BJ) in the barrier differs by 0.00 eV between cluster and slab, or 0% of that value. In six other cases, ωB97M-V's values on a cluster lay a mean 0.07 eV (6%) from its values on the whole slab in our DFT code, mostly binding more, and 0.19 eV (25%) for one adsorption.", "zero_point_terms": "They are harmonic, from the vibrations of 14 atoms at and around the reacting bonds, with all the others held. Each is for r²SCAN+rVV10's own states, and needn't suit a method whose value is between others. None is given for a value whose free molecule isn't wholly among those atoms. DFT's are from central differences of 0.03 Å, which soften the turning of an X–H, so that a free H₂'s or HF's reads up to about 200i cm⁻¹. "}, "known_errors": ["This sort of step hasn't been checked against measurements. Where 17 of our saddles' energies from the gas were set against experiments, mostly for small molecules on silicon and metals, r²SCAN+rVV10 was off by 0.38 eV on average (70% of their mean size), and too low in 16. On the same structures the error was 0.30 eV (55%) in rev-vdW-DF2, 0.28 eV (51%) in RPBE. These checks, and any counts of repeated searches, are from calculations in our DFT code, another code. On our DFT code's structures for 81 cases, VASP's barriers and energies differed from that code's by a mean 0.016 eV in r²SCAN+rVV10 (1.4% of their mean size), by 0.009 eV or less in HSE06-D3(BJ) and RPBE (under 1%), and by 0.031 eV in rev-vdW-DF2 (3%). In the 38 quickest of 64 cases that were repeated whole, r²SCAN+rVV10's values differed by a median 0.013 eV (1%). But three of those searches ended with another path or site, and had values up to fourfold, or 1.5 eV, apart.", "In 97 random steps of this kind, searched with one potential, a second search with twice the tries found a path more than 0.1 eV lower, or one with no barrier, in 16, where barriers averaged 0.9 eV. Three slower ones hadn't ended, and neither search can find a mechanism that wasn't among its routes.", "In our DFT code, a finer k-mesh moved barriers and reaction energies by under 0.01 eV on average (under 1%), and by 0.17 eV at most.", "Energies are electronic ones, extrapolated to no smearing, with no zero-point, thermal or entropy terms and no spin–orbit coupling. They hold for this slab and coverage, and the slab's size wasn't varied for this case."], "reacting_bonds": {"site_and_mechanism": "at a SiH bonded to three Si, with that group's own hydrogen", "bonds_to_form": ["H79–O83", "Al81–Si55"], "bonds_to_break": ["Si55–H79"], "bonds_free_to_break_or_stay": ["Al81–O83"]}, "outcome": "One saddle was found on the path. The path's largest rise is from the adsorbed complex to the products apart.", "values": [{"quantity": "barrier", "definition": "The energy of the saddle less that of the adsorbed complex. The path itself starts 0.03 eV above the latter, and no barrier between those two was calculated.", "eV": {"r²SCAN+rVV10": 0.89, "CCSD(T) on a cluster": 1.13, "HSE06-D3(BJ)": 0.9, "rev-vdW-DF2": 0.84, "RPBE": 0.81, "ωB97M-V on a cluster": 1.13}, "agreement": "The slab's 3 methods with dispersion span 0.06 eV, or 7% of r²SCAN+rVV10's value.", "zero_point_term_to_add_eV": {"r²SCAN+rVV10": -0.06}}, {"quantity": "saddle's energy from the gas", "definition": "The energy of the saddle less that of the reactants apart. It's negative where the saddle lies below the gas's level.", "eV": {"r²SCAN+rVV10": 0.27, "CCSD(T) on a cluster": 0.51, "HSE06-D3(BJ)": 0.21, "rev-vdW-DF2": 0.25, "RPBE": 1.14, "ωB97M-V on a cluster": 0.5}, "agreement": "The slab's 3 methods with dispersion agree on the sign, and span 0.06 eV, or 22% of r²SCAN+rVV10's value. RPBE, without dispersion, has the same sign as r²SCAN+rVV10."}, {"quantity": "reverse barrier", "definition": "The energy of the saddle less that of the path's end.", "eV": {"r²SCAN+rVV10": 0.88, "CCSD(T) on a cluster": 1.11, "HSE06-D3(BJ)": 1.0, "rev-vdW-DF2": 0.82, "RPBE": 0.73, "ωB97M-V on a cluster": 1.07}, "agreement": "The slab's 3 methods with dispersion span 0.18 eV, or 20% of r²SCAN+rVV10's value.", "zero_point_term_to_add_eV": {"r²SCAN+rVV10": -0.18}}, {"quantity": "largest rise", "definition": "Each method's own largest rise from one state to a later one, between the reactants and the products, among the states that it calculated. In r²SCAN+rVV10 it's from the adsorbed complex to the products apart.", "eV": {"r²SCAN+rVV10": 1.27, "CCSD(T) on a cluster": 1.21, "HSE06-D3(BJ)": 1.17, "rev-vdW-DF2": 1.13, "RPBE": 1.14, "ωB97M-V on a cluster": 1.25}, "agreement": "The slab's 3 methods with dispersion span 0.14 eV, or 11% of r²SCAN+rVV10's value.", "zero_point_term_to_add_eV": {"r²SCAN+rVV10": 0.04}}, {"quantity": "adsorption energy", "definition": "The energy of the adsorbed complex less that of the reactants apart. It's negative where the gas binds, before it reacts. Only places near the reacting sites were searched.", "eV": {"r²SCAN+rVV10": -0.62, "CCSD(T) on a cluster": -0.62, "HSE06-D3(BJ)": -0.69, "rev-vdW-DF2": -0.59, "RPBE": 0.34, "ωB97M-V on a cluster": -0.63}, "agreement": "The slab's 3 methods with dispersion agree on the sign, and span 0.10 eV, or 16% of r²SCAN+rVV10's value. RPBE, without dispersion, has the opposite sign to r²SCAN+rVV10."}, {"quantity": "reaction energy", "definition": "The energy of the products apart less that of the reactants apart. It's negative where the step releases energy. The surface after was relaxed from this path's end, and may not be in its lowest form.", "eV": {"r²SCAN+rVV10": 0.65, "CCSD(T) on a cluster": 0.59, "HSE06-D3(BJ)": 0.38, "rev-vdW-DF2": 0.53, "RPBE": 0.86, "ωB97M-V on a cluster": 0.62}, "agreement": "The slab's 3 methods with dispersion agree on the sign, and span 0.27 eV, or 42% of r²SCAN+rVV10's value. RPBE, without dispersion, has the same sign as r²SCAN+rVV10."}, {"quantity": "reaction energy before anything leaves", "definition": "The energy of the path's end less that of the reactants apart.", "eV": {"r²SCAN+rVV10": -0.62, "CCSD(T) on a cluster": -0.6, "HSE06-D3(BJ)": -0.79, "rev-vdW-DF2": -0.57, "RPBE": 0.42, "ωB97M-V on a cluster": -0.58}, "agreement": "The slab's 3 methods with dispersion agree on the sign, and span 0.22 eV, or 35% of r²SCAN+rVV10's value. RPBE, without dispersion, has the opposite sign to r²SCAN+rVV10."}, {"quantity": "desorption energy of what leaves", "definition": "The energy of the products apart less that of the path's end. It includes the surface's relaxation afterwards, and no barrier to it was searched for.", "eV": {"r²SCAN+rVV10": 1.27, "CCSD(T) on a cluster": 1.19, "HSE06-D3(BJ)": 1.17, "rev-vdW-DF2": 1.1, "RPBE": 0.44, "ωB97M-V on a cluster": 1.19}, "agreement": "The slab's 3 methods with dispersion agree on the sign, and span 0.17 eV, or 13% of r²SCAN+rVV10's value. RPBE, without dispersion, has the same sign as r²SCAN+rVV10.", "zero_point_term_to_add_eV": {"r²SCAN+rVV10": -0.08}}], "rate_constants": {"about": "log₁₀ of rates in s⁻¹ over one saddle at one site, by harmonic transition-state theory. Each takes its method's energies, and r²SCAN+rVV10's quantum vibrations of the atoms that the zero-point terms cover, with those under 50 cm⁻¹ raised to that. The spread is that of the methods with dispersion. It isn't the whole error, since tunnelling, other paths, anharmonic motion and the other atoms' entropy are left out. None is given where a barrier is too low for the theory, or from a molecule that the method binds by under 3kT. They haven't been checked against measurements, and aren't rates of growth or etching.", "tables": [{"of": "From the adsorbed complex over the saddle. The molecule can desorb instead, so this doesn't rank gases by how readily they react. The products lie above this saddle, so the whole step can be far slower.", "rates": [{"celsius": 100, "log10_per_second": {"r²SCAN+rVV10": 1.6, "CCSD(T) on a cluster": -1.6, "HSE06-D3(BJ)": 1.5, "rev-vdW-DF2": 2.2, "RPBE": null, "ωB97M-V on a cluster": -1.6}, "spread_in_decades": 3.8}, {"celsius": 200, "log10_per_second": {"r²SCAN+rVV10": 4.0, "CCSD(T) on a cluster": 1.5, "HSE06-D3(BJ)": 3.9, "rev-vdW-DF2": 4.5, "RPBE": null, "ωB97M-V on a cluster": 1.5}, "spread_in_decades": 3.0}, {"celsius": 300, "log10_per_second": {"r²SCAN+rVV10": 5.6, "CCSD(T) on a cluster": 3.5, "HSE06-D3(BJ)": 5.5, "rev-vdW-DF2": 6.0, "RPBE": null, "ωB97M-V on a cluster": 3.5}, "spread_in_decades": 2.5}, {"celsius": 400, "log10_per_second": {"r²SCAN+rVV10": 6.7, "CCSD(T) on a cluster": 5.0, "HSE06-D3(BJ)": 6.7, "rev-vdW-DF2": 7.1, "RPBE": null, "ωB97M-V on a cluster": 4.9}, "spread_in_decades": 2.2}]}, {"of": "Backwards from the path's end over the saddle. The molecule can desorb instead, so this doesn't rank gases by how readily they react.", "rates": [{"celsius": 100, "log10_per_second": {"r²SCAN+rVV10": 3.7, "CCSD(T) on a cluster": 0.6, "HSE06-D3(BJ)": 2.2, "rev-vdW-DF2": 4.5, "RPBE": 5.8, "ωB97M-V on a cluster": 1.1}, "spread_in_decades": 3.9}, {"celsius": 200, "log10_per_second": {"r²SCAN+rVV10": 5.8, "CCSD(T) on a cluster": 3.3, "HSE06-D3(BJ)": 4.6, "rev-vdW-DF2": 6.5, "RPBE": 7.5, "ωB97M-V on a cluster": 3.8}, "spread_in_decades": 3.2}, {"celsius": 300, "log10_per_second": {"r²SCAN+rVV10": 7.1, "CCSD(T) on a cluster": 5.1, "HSE06-D3(BJ)": 6.2, "rev-vdW-DF2": 7.7, "RPBE": 8.5, "ωB97M-V on a cluster": 5.5}, "spread_in_decades": 2.6}, {"celsius": 400, "log10_per_second": {"r²SCAN+rVV10": 8.1, "CCSD(T) on a cluster": 6.4, "HSE06-D3(BJ)": 7.3, "rev-vdW-DF2": 8.6, "RPBE": 9.3, "ωB97M-V on a cluster": 6.7}, "spread_in_decades": 2.2}]}]}, "notes": ["A separate search over sites and conformers found no product of this equation alone that lies more than 0.05 eV below this path's.", "HSE06-D3(BJ)'s exact exchange is on VASP's coarser grid (PRECFOCK = Fast). "], "states": {"about": "All of these are r²SCAN+rVV10's, unless a key names another method. An atom's number is its place in the cell, and a bonded neighbour is any atom within about 1.3 times the sum of the covalent radii, which at a saddle can be a mere contact. Energies count from the surface before the step, with any arriving gas far away. An imaginary wavenumber is from DFT's curvature along a direction that the optimiser's model gave, so its size is roughly a lower limit. Stiff vibrations are the harmonic ones above 1300 cm⁻¹, of the atoms around the reacting bonds alone. A slab's gap and edges are those of the whole thin slab at its k-points, surface states and underside included, so they aren't the material's own. Those points omit Γ, so they can overstate even the slab's gap, and serve only to compare states. Where a molecule has no bound empty level, its LUMO is a state of its box. The dipole is the whole cell's, and is positive where its positive end is on top. Bader's charges are left out where their basins were doubtful, and on a slab with covalent bonds between like atoms, where their signs can mislead. Hirshfeld's are on another scale, and are usually several times smaller. ", "in_order": [{"state": "the surface before the step", "is": "a minimum", "lengths_Å": {"Si55–H79": 1.49}, "stiff_vibrations_per_cm": [2153, 2159], "bonded_neighbours_Å": {"Si55": "H79 1.49, Si47 2.35, Si42 2.36, Si54 2.41", "H79": "Si55 1.49"}, "hirshfeld_charges_e": {"Si55": 0.07, "H79": -0.07}, "gap_eV": {"r²SCAN+rVV10": 1.69, "HSE06-D3(BJ)": 2.12}, "band_edges_from_the_vacuum_eV": {"r²SCAN+rVV10": {"highest_filled": -5.25, "lowest_empty": -3.56}, "HSE06-D3(BJ)": {"highest_filled": -5.5, "lowest_empty": -3.38}}, "dipole_e_Å": 0.04}, {"state": "the arriving gas", "is": "a molecule of AlC₃H₉O₃", "lengths_Å": {"Al81–O83": 1.68}, "stiff_vibrations_per_cm": [1475, 1490, 1494, 2982, 3048, 3054], "bonded_neighbours_Å": {"Al81": "O88 1.68, O93 1.68, O83 1.68", "O83": "C82 1.41, Al81 1.68"}, "hirshfeld_charges_e": {"Al81": 0.68, "O83": -0.31}, "homo_lumo_gap_eV": {"r²SCAN+rVV10": 5.82, "HSE06-D3(BJ)": 6.63}}, {"state": "the adsorbed complex", "is": "a minimum off the path, the lowest that was found with the gas whole, which may lie at another site", "energy_eV": -0.62, "lengths_Å": {"Al81–O83": 1.71, "Al81–H79": 1.91, "Al81–Si55": 3.15}, "stiff_vibrations_per_cm": [1469, 1485, 1490, 2052, 2192, 2973, 3040, 3042], "bonded_neighbours_Å": {"Si55": "H79 1.52, Si42 2.35, Si47 2.35, Si54 2.40", "H79": "Si55 1.52, Al81 1.91", "Al81": "O88 1.69, O93 1.69, O83 1.71, H79 1.91", "O83": "C82 1.42, Al81 1.71"}, "hirshfeld_charges_e": {"Si55": 0.1, "H79": -0.06, "Al81": 0.56, "O83": -0.29}, "gap_eV": {"r²SCAN+rVV10": 1.69, "HSE06-D3(BJ)": 2.12}, "dipole_e_Å": -0.11, "other_bonds_since_the_reactants": "H79–Al81 formed"}, {"state": "the path's start", "is": "a minimum", "energy_eV": -0.59, "lengths_Å": {"H79–O83": 2.59, "Al81–Si55": 3.17, "Si55–H79": 1.52, "Al81–O83": 1.69}, "other_bonds_since_the_reactants": "H79–Al81 formed"}, {"state": "the saddle", "is": "a saddle", "energy_eV": 0.27, "lengths_Å": {"H79–O83": 1.29, "Al81–Si55": 2.67, "Si55–H79": 1.83, "Al81–O83": 1.8}, "angles_deg": {"Si55–H79–O83": 160, "Al81–O83–H79": 72, "H79–Si55–Al81": 44, "O83–Al81–Si55": 84}, "imaginary_wavenumber_per_cm": 1067, "stiff_vibrations_per_cm": [1450, 1472, 1481, 1512, 2136, 3003, 3083, 3118], "bonded_neighbours_Å": {"Si55": "H79 1.83, Si42 2.35, Si47 2.35, Si54 2.42, Al81 2.67", "H79": "Si55 1.83, Al81 1.85", "Al81": "O88 1.69, O93 1.69, O83 1.80, H79 1.85, Si55 2.67", "O83": "C82 1.44, Al81 1.80"}, "hirshfeld_charges_e": {"Si55": -0.01, "H79": 0.03, "Al81": 0.5, "O83": -0.19}, "gap_eV": {"r²SCAN+rVV10": 1.7, "HSE06-D3(BJ)": 2.13}, "dipole_e_Å": 0.23}, {"state": "the path's end", "is": "a minimum", "energy_eV": -0.62, "lengths_Å": {"H79–O83": 0.97, "Al81–Si55": 2.47, "Si55–H79": 3.78, "Al81–O83": 1.9}, "bonded_neighbours_Å": {"Si55": "Si47 2.37, Si42 2.37, Si54 2.42, Al81 2.47", "H79": "O83 0.97", "Al81": "O88 1.70, O93 1.71, O83 1.90, Si55 2.47", "O83": "H79 0.97, C82 1.45, Al81 1.90"}, "hirshfeld_charges_e": {"Si55": -0.05, "H79": 0.17, "Al81": 0.43, "O83": -0.11}, "gap_eV": {"r²SCAN+rVV10": 1.69, "HSE06-D3(BJ)": 2.12}, "dipole_e_Å": 0.13}, {"state": "the surface after the step", "is": "a minimum", "lengths_Å": {"Al81–Si55": 2.41}, "stiff_vibrations_per_cm": [2147], "bonded_neighbours_Å": {"Si55": "Si42 2.35, Si47 2.36, Si54 2.41, Al81 2.41", "Al81": "O88 1.69, O93 1.69, Si55 2.41"}, "hirshfeld_charges_e": {"Si55": -0.05, "Al81": 0.5}, "gap_eV": {"r²SCAN+rVV10": 1.7, "HSE06-D3(BJ)": 2.13}, "band_edges_from_the_vacuum_eV": {"r²SCAN+rVV10": {"highest_filled": -5.12, "lowest_empty": -3.42}, "HSE06-D3(BJ)": {"highest_filled": -5.38, "lowest_empty": -3.25}}, "dipole_e_Å": 0.13}, {"state": "the leaving gas", "is": "a molecule of CH₄O", "lengths_Å": {"H79–O83": 0.96}, "stiff_vibrations_per_cm": [1368, 1466, 1488, 1501, 2982, 3037, 3104, 3794], "bonded_neighbours_Å": {"H79": "O83 0.96", "O83": "H79 0.96, C82 1.42"}, "hirshfeld_charges_e": {"H79": 0.16, "O83": -0.24}, "homo_lumo_gap_eV": {"r²SCAN+rVV10": 6.38, "HSE06-D3(BJ)": 7.04}}]}, "structures": {"about": "Positions in Å of the reacting groups and the atoms that hold them, with the vacuum along +z. The slab is periodic in its plane, so two bonded atoms may be printed a cell apart. The minima and saddles are r²SCAN+rVV10's.", "the path's start": "Si42 6.85 9.42 13.69; Si47 9.61 12.18 13.74; Si54 10.37 8.64 14.94; Si55 8.67 10.33 14.85; H79 8.13 10.69 16.23; Al81 8.88 11.06 17.93; C82 8.23 13.81 17.48; O83 8.09 12.54 18.04; H84 8.22 13.78 16.38; H85 7.39 14.45 17.80; H86 9.17 14.30 17.79; C87 8.38 8.40 18.77; O88 8.16 9.79 18.78; H89 7.62 7.90 18.15; H90 8.30 8.00 19.79; H91 9.37 8.13 18.37; C92 11.54 10.35 18.31; O93 10.54 10.94 17.50; H94 11.12 9.88 19.21; H95 12.26 11.11 18.63; H96 12.08 9.58 17.75", "the saddle": "Si42 6.87 9.43 13.71; Si47 9.60 12.15 13.71; Si54 10.34 8.69 14.92; Si55 8.62 10.40 14.94; H79 7.90 11.24 16.39; Al81 8.89 10.23 17.59; C82 8.06 12.97 17.84; O83 7.71 11.59 17.62; H84 8.41 13.42 16.91; H85 7.16 13.50 18.18; H86 8.85 13.04 18.59; C87 8.63 7.54 18.58; O88 8.19 8.76 18.03; H89 7.80 6.82 18.57; H90 8.95 7.67 19.62; H91 9.46 7.11 18.01; C92 11.58 10.20 18.57; O93 10.42 10.79 18.02; H94 11.35 9.67 19.50; H95 12.31 10.98 18.79; H96 12.04 9.50 17.87", "the path's end": "Si42 6.90 9.45 13.73; Si47 9.58 12.12 13.74; Si54 10.34 8.68 14.93; Si55 8.63 10.39 15.04; H79 6.37 12.64 17.06; Al81 8.08 10.82 17.41; C82 8.01 13.75 17.39; O83 7.24 12.52 17.48; H84 8.29 13.93 16.35; H85 7.40 14.57 17.77; H86 8.89 13.60 18.00; C87 6.64 8.80 18.85; O88 6.78 9.86 17.94; H89 5.58 8.66 19.09; H90 7.17 8.99 19.79; H91 7.01 7.86 18.43; C92 10.80 10.90 18.28; O93 9.43 11.16 18.39; H94 11.10 10.05 18.90; H95 11.38 11.78 18.61; H96 11.10 10.68 17.24"}, "run_times": ["search for the step's paths with the learned potential PET-MAD and D3(BJ) (96 atoms): 1,925 s on 16 vCPUs (AMD EPYC).", "first guesses at the step's saddles with the learned potential PET-MAD and D3(BJ) (96 atoms): 329 s on 16 vCPUs (AMD EPYC).", "searches for saddles and their ends with a learned potential, and not DFT, 3 runs (96 atoms): 34 to 121 s each on one shared H100.", "relaxations with a learned potential, and not DFT, 2 runs (90 to 96 atoms): 32 to 37 s each on one shared H100.", "checks of the proposed structures with the learned potential PET-MAD and D3(BJ), 2 runs (96 atoms): 40 to 152 s each on 8 vCPUs (AMD EPYC).", "search for the lowest product with the learned potential PET-MAD and D3(BJ) (96 atoms): 445 s on 16 vCPUs (AMD EPYC).", "single points of a molecule or a capped cluster in HSE06-D3(BJ), ωB97M-V, r²SCAN+rVV10, in a triple-zeta basis, in PySCF, 4 runs (6 to 24 atoms): 28 to 208 s each on 8 vCPUs (AMD EPYC, Intel Xeon).", "CCSD(T) of a molecule or a capped cluster in a triple-zeta basis, with MP2 in a quadruple-zeta one, in PySCF, 2 runs (6 to 14 atoms): 13 to 60 s each on 8 vCPUs (AMD EPYC).", "CCSD(T) of a molecule or a capped cluster in a triple-zeta basis, with MP2 in a quadruple-zeta one, in PySCF, 2 runs (16 to 24 atoms): 159 to 1,063 s each on 16 vCPUs (AMD EPYC).", "single points of a molecule or a capped cluster in HSE06-D3(BJ), ωB97M-V, r²SCAN+rVV10, in a triple-zeta basis, in PySCF, 3 runs (30 atoms): 226 to 342 s each on 16 vCPUs (AMD EPYC, Intel Xeon).", "CCSD(T) of a molecule or a capped cluster in a triple-zeta basis, with MP2 in a quadruple-zeta one, in PySCF, in which at least one calculation stopped for want of memory, 3 runs (30 atoms): 94 to 126 s each on 16 vCPUs (AMD EPYC, Intel Xeon).", "CCSD(T) of a molecule or a capped cluster in a triple-zeta basis, with MP2 in a quadruple-zeta one, in PySCF, 3 runs (30 atoms): 1,387 to 1,847 s each on 32 vCPUs (AMD EPYC, Intel Xeon)."]}